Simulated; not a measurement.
{"formula": "WCr3", "space_group": "Fm-3m", "property": "orbital make-up of the electronic states", "method": {"name": "r²SCAN, with Löwdin's projections of the states", "program": "our DFT code", "known_error": "In our tests on 61 crystals, our DFT code and VASP agreed within 0.05 eV on a centre and 1 point on a share nine times in ten, but another choice of orbitals often changes a share by 10 to 60% of itself, and typically moves a centre by 0.1 eV, or by 0.3 for an early metal's d and 0.7 for a metal's p."}, "notes": ["Our DFT code projects the states on free atoms' orbitals, made orthogonal by Löwdin's method, and our own script averages over energy, so counts and shares are approximate.", "A shell's centre is the mean energy of the middle 80% of its filled states, over all its element's atoms, and its marks are the means around their 10% and 90% points. Its count includes its share of the bonds, so a formally empty shell has one too.", "Energies are from the Fermi level, and states are counted down to −17 eV. A shell may have gaps between its marks, so its centre is a mean and needn't be a level. Weight in a distant band can pull a mark far out, and the centre too.", "Densities of states are of both spins, and are converged to about 5%, except beside narrow peaks and in dips. Those at the Fermi level are averaged over about 0.1 eV, so beside a steep edge they take in its tail.", "The rest of the states lies in shells that aren't named, such as most elements' outer s, or in no orbital, as between the atoms. Most metals' empty p shells aren't projected on, so their neighbours' counts and shares take in part of that weight.", "These states are calculated without spin–orbit coupling, which would split W 5d.", "The remaining notes are on the crystal's structure and ground state.", "r²SCAN puts the magnetic metals Cr, Fe and Co too low in energy beside many of their compounds, so one that has been made can seem unstable, most of all where that element is among its competing phases.", "The magnetic orders were compared without spin–orbit coupling, which is strong on W, and can change which is lowest.", "r²SCAN can give a metal moments that are too large, or that the real one lacks, and can choose the wrong order.", "r²SCAN's large moments on Cr made several metals' volumes over 5% too large in our tests."], "structure": {"cell": {"a": 5.981}, "sites": [["W", "4a", 0, 0, 0], ["Cr", "4b", 0.5, 0.5, 0.5], ["Cr", "8c", 0.25, 0.25, 0.25]], "relaxed_in": "r²SCAN", "starting_structure": "a calculated one from the Alexandria database"}, "values": {"filled_shells": {"W 5d": {"electrons_per_atom": 5.0, "centre_eV": -2.79, "lower_mark_eV": -4.5, "upper_mark_eV": -1.1}, "Cr 3d": {"electrons_per_atom": 5.0, "centre_eV": -2.43, "lower_mark_eV": -4.2, "upper_mark_eV": -1.1}}, "states_at_the_fermi_level_per_eV_per_atom": 0.2, "mean_states_per_eV_per_atom_in_ranges_from_the_fermi_level": {"−1.5 to 0 eV": 0.81, "−0.3 to 0 eV": 0.15, "0 to 0.3 eV": 0.22, "0 to 1.5 eV": 1.18}, "shares_at_the_fermi_level_percent": {"Cr 3d": 52, "W 5d": 16, "the rest": 31}, "states_at_the_fermi_level_per_eV_per_atom_of_its_element": {"W 5d": 0.13, "Cr 3d": 0.14}}, "ground_state": {"method": "r²SCAN", "program": "our DFT code", "energy_above_hull_meV_per_atom": 126, "magnetic_order": "ferrimagnetic"}, "notes_on_the_results": {"notes": ["Within 1.5 eV of the Fermi level the density of states, per eV and atom and averaged over about 0.1 eV, is highest (2.54) at +1.15 eV. Within 1.5 eV of the Fermi level it is lowest (0.13) at −0.15 eV."]}, "run_times": {"this_property": ["Our DFT code, r²SCAN single point with density of states (4 atoms, 10×10×10 k-mesh, 19×19×19 k-mesh for the density of states, spin-polarised): 27 s on 4 vCPUs (AMD EPYC)."]}}